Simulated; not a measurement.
{"formula": "Co3Al2B2", "space_group": "Cmmm", "property": "magnetic ground state among collinear orders", "method": {"name": "r²SCAN", "program": "dft", "known_error": "On metals of V to Ni other than oxides and halides in our tests, it told rightly whether a magnet has a net moment or is an antiferromagnet in 82 of 96, made strong magnets' net moments 14% too large on average, and gave moments to 13 of 22 that have no magnetic order. Its competing phases and elements may have used one too. Put on one zero, their energies agreed within 0.13 meV per atom in nine of ten, but about one magnetic run in fifty ended in another state."}, "notes": ["The moments are spins alone, and a site's is that within a sphere whose radius is about 0.4 of its atom's shortest bond.", "A label such as Co1 counts that element's sites, in the structure's order.", "Moments that are too large can reverse the polarisation's sign, as they do in iron.", "r²SCAN puts the magnetic metals Cr, Fe and Co too low in energy beside many of their compounds, so one that has been made can seem unstable, most of all where that element is among its competing phases.", "In our tests r²SCAN made most magnetic metals' net moments too large, a few by over half. A weak moment can be several times too large, and even a large one may not be real."], "caution": "Some of these results are doubtful; see the notes after them.", "values": {"magnetic_order": "ferromagnetic", "kind_of_order_is_decided_in_this_method": true, "net_moment_μB_per_formula_unit": 2.23, "magnetisation_T": 0.39, "site_moments_μB": {"Co1": 0.84, "Co2": 0.78}, "spin_polarisation_at_fermi_level_percent": -5, "list_of_orders": [{"order": "parallel spins", "energy_meV_per_magnetic_atom": 0}, {"order": "spins opposed in none of the Co2–Co2 pairs at 2.69 Å, half of the Co1–Co1 pairs at 2.76 Å and none of the Co1–Co2 pairs at 3.01 Å", "energy_meV_per_magnetic_atom": 18.4}, {"order": "spins opposed in all of the Co2–Co2 pairs at 2.69 Å, none of the Co1–Co1 pairs at 2.76 Å and none of the Co1–Co2 pairs at 3.01 Å", "energy_meV_per_magnetic_atom": 26}]}, "structure": {"cell": {"a": 2.96, "b": 16.533, "c": 2.763}, "sites": [["Co", "2a", 0, 0, 0], ["Co", "4i", 0, 0.1819, 0], ["Al", "4j", 0, 0.4176, 0.5], ["B", "4j", 0, 0.279, 0.5]], "relaxed_in": "r²SCAN", "starting_structure": "a calculated one, made by putting other elements into a structure from the Materials Project or the Crystallography Open Database and relaxing it with the learned potential PET-OMat"}, "ground_state": {"method": "r²SCAN", "program": "dft", "energy_above_hull_meV_per_atom": 46}, "notes_on_the_results": {"notes": ["By their coarse meshes of k-points, the list's energies can be several meV off.", "The polarisation is averaged over about 0.1 eV, and is negative since it favours the minority spin.", "This is the lowest state found from 12 collinear starts. The list's distances and energies, per Co, are from rougher runs with fewer k-points, on the structure relaxed from parallel spins. With the two compared states relaxed and with the full k-points, the best other state of short period (spins opposed in half of the Co2–Co2 pairs at 2.69 Å, none of Co1–Co1 at 2.76 Å and none of Co1–Co2 at 3.01 Å) lies 22 meV per Co higher. An order that turns over less often, as with two layers up and two down, lies closer to parallel spins, at +16.7 meV per Co with the full k-points, but isn't counted as the best other state. The list leaves out further states, from +30 up."]}}